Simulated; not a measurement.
{"formula": "NaIn", "space_group": "Fd-3m", "property": "Bader charges", "method": {"name": "r²SCAN, with Bader's analysis of the density", "program": "our DFT code", "known_error": "In our tests on over 100 crystals, our DFT code's and VASP's mean charges of an element differed by 0.01 e in the median, and by about 0.3 e at most, in perchlorates, where our DFT code's match a calculation with all the electrons."}, "notes": ["A Bader charge is not an oxidation state: in a salt it's usually smaller, and in an alloy it also counts how the atoms share the space.", "Our own script averages the atoms' charges, and gives any maximum of the density on a bond between two like atoms of a non-metal or metalloid to those atoms.", "Electrons between the atoms, as in an electride, count as an atom's unless the density has a maximum there."], "caution": "The crystal's structure or ground state is in some doubt; see the notes after the results.", "values": {"mean_charges_e": {"Na": 0.78, "In": -0.78}, "mean_basin_volumes_Å3": {"Na": 10.2, "In": 38.9}}, "structure": {"origin_choice": 2, "cell": {"a": 7.322}, "sites": [["Na", "8a", 0.125, 0.125, 0.125], ["In", "8b", 0.375, 0.375, 0.375]], "relaxed_in": "r²SCAN", "starting_structure": "a measured one from the Crystallography Open Database"}, "ground_state": {"method": "r²SCAN", "program": "our DFT code", "energy_above_hull_meV_per_atom": 0, "magnetic_order": "none"}, "notes_on_the_results": {"notes": ["The remaining notes are on the crystal's structure and ground state.", "Learned potentials relaxed some other structures of this formula and put them higher, and DFT didn't calculate them, so one may still be lower."]}, "run_times": {"this_property": ["Our DFT code, r²SCAN single point with Bader charges (4 atoms, 13×13×13 k-mesh): 6 s on 4 vCPUs (AMD EPYC)."]}}